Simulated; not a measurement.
{"step": "Hf(NH2)Cl4* → Hf(NH2)Cl3* + Cl*", "face": "HfN(100)", "about": "Part of a network of reactions for the thermal atomic layer deposition of HfN on itself. The slab was cut from the crystal at rev-vdW-DF2's lattice (a = 4.529 Å), and is 6.9 Å thick, with its lowest 50% of atoms held and Hf and N outermost. In rev-vdW-DF2 it had the lowest surface energy of 6 endings with the film's own formula, of 6 low-index faces that aren't polar, each in its smallest cell. In rev-vdW-DF2's tests of this slab with Cl, CO and an adatom, a finer k-mesh than the energies' moved an energy of adsorption by up to 0.02 eV (1.1%), a wider cell (where the site was the same) by 0.01 eV (0.6%), and more held layers by 0.07 eV (3.0%), where the percentages are of those energies' mean size. Its low work function can bring the program's warning of density in the vacuum, but 7.5 Å more vacuum moved the energies of NH₃, NH₂ and Br by at most 0.001 eV (0.1% of their binding). Vibrations are taken on a rigid slab, so by the reduced mass the stretch of a bond to one of its N, other than H's, can be a quarter or more too low.", "method": "Plane-wave PAW DFT in our DFT code. rev-vdW-DF2 made the structures and vibrations, from starts that learned potentials proposed, and r²SCAN+rVV10, optB88-vdW and RPBE are single points on those structures. optB88-vdW is close kin to rev-vdW-DF2, so their agreement shows little, and RPBE has no dispersion, so it binds large fragments too weakly. A star marks what is adsorbed. Each fragment is alone in its cell on a clean face, where a film that grows is crowded and rough. Energies are electronic, with no zero-point energy unless they say so. The slab is Hf40N40, with its lowest 40 atoms held, in a cell of 1.03 nm² by 25 Å, with a dipole correction. Its k-mesh is 2×2 shifted for structures and 3×3 for energies, which are extrapolated from a Gaussian smearing of 0.2 eV. Each energy had a search for lower electronic states. rev-vdW-DF2's also tested for a magnet, and the other methods have spin only where it found one. Wavenumbers are with the slab held still, so by the reduced mass the stretch of a bond to one of its atoms is too low, by up to about half where that atom is much the lighter. Reactants and products are each at their lowest found, and apart, from runs that aren't among those timed here. Atoms count as bonded within 1.22 times the sum of their covalent radii plus 0.1 Å, and hollows of different stacking aren't told apart.", "search": "The learned potential PET-MAD began 18 scans and 40 guesses with the bonds half made, and refined the lowest, which it also tried at 24 other places. Another learned potential climbed from 32 copies of the lowest tops. DFT tried 1 of the lowest paths, and a lower one may exist. Moves between sites and conformers are taken to be faster than the step. One calculator jumped between all these structures, which is the likely cause of any warning on its trajectory's energy.", "known_errors": ["Against 15 barriers of small molecules on Ru, Rh, Ir and NiAl, derived from measurements (three are those of functionals that match molecular beams, one of them RPBE), the mean absolute error was 0.41 eV (46% of the mean size) in rev-vdW-DF2, 0.50 (55%) in r²SCAN+rVV10, 0.35 (39%) in optB88-vdW and 0.16 (18%) in RPBE. On average rev-vdW-DF2 put the 7 from the gas 0.56 eV (77%) too low, the 5 splittings on the surface 0.29 eV (31%) too low and the 3 recombinations 0.28 eV (22%) too high. In rev-vdW-DF2, 29 differences between them of over 0.2 eV (0.87 on average) were 58% off, and 86% had the right sign. So rev-vdW-DF2 missed our pass mark (0.2 eV and 25%, with differences under 50% off and 85% right in sign). RPBE met it. Trends between faces are barely tested. No measured case had a halogen, a precursor or a large ligand, or was on Mo or a silicide.", "In all 26 whole reactions that were checked against tabulated enthalpies (of metal halides, carbonyls and RuO₄), all four methods put the way from the gaseous precursor to the film too far uphill, by a mean 1.6 to 1.9 eV a molecule (47% to 57% of the mean size). Their spread doesn't show this error, and how it's shared among the steps is unknown.", "A random 162 steps were searched again on PET-MAD alone, about three times as hard and from another seed. In rev-vdW-DF2 its top was over 0.1 eV lower (about 14% of a typical barrier) in 24, and that much higher in 11. Only 10 of the lower ones were converged saddles that lead to the products, and those were at most 0.5 eV lower.", "As a test of the program alone, VASP made r²SCAN+rVV10 single points on the same structures for 1099 steps of smaller fragments without spin. Its barriers differed from our DFT code's by a mean 0.004 eV (0.6% of their mean size), and by at most 0.03."], "outcome": "The top is a saddle that was converged on DFT's forces, with a negative curvature along its mode. DFT relaxations from its two sides gave the structures before and after it. Those could stop at 0.05 eV/Å, so either may be a shelf and no true minimum.", "top_above_the_reactants_eV": {"rev-vdW-DF2": 0.7, "r²SCAN+rVV10": 0.73, "optB88-vdW": 0.67, "RPBE": 0.72, "range": "0.06 eV, 9% of their mean size (0.06 eV without RPBE)"}, "reaction_energy_eV": {"rev-vdW-DF2": -0.41, "r²SCAN+rVV10": -0.46, "optB88-vdW": -0.42, "RPBE": -0.37, "range": "0.09 eV, 22% of their mean size (0.05 eV without RPBE)", "signs": "agree"}, "rates": {"about": "By transition-state theory, at kT/h over the highest in free energy of the top and the two sides, with no tunnelling, diffusion or count of equivalent paths. Where two fragments meet, a constant is per site, and is to be multiplied by both coverages. The adsorbate's atoms vibrate harmonically on a rigid slab, with imaginary modes and those under 50 cm⁻¹ raised to that, which understates the entropy of what is loosely bound.", "°C": [200, 300, 400], "forward": {"rev-vdW-DF2_zero_point_change_to_the_top_eV": -0.01, "rev-vdW-DF2_prefactor_over_the_top_at_300_°C_per_s": "4.0e+12", "log10_rate_constant_per_s": {"rev-vdW-DF2": [5.3, 6.6, 7.5], "r²SCAN+rVV10": [4.9, 6.3, 7.2], "optB88-vdW": [5.6, 6.8, 7.7], "RPBE": [5.1, 6.4, 7.4], "range": [0.7, 0.5, 0.5], "range_without_RPBE": [0.7, 0.5, 0.5]}}, "backward": {"rev-vdW-DF2_zero_point_change_to_the_top_eV": -0.01, "rev-vdW-DF2_prefactor_over_the_top_at_300_°C_per_s": "3.3e+12", "log10_rate_constant_per_s": {"rev-vdW-DF2": [0.8, 2.8, 4.3], "r²SCAN+rVV10": [-0.1, 2.1, 3.7], "optB88-vdW": [0.9, 2.9, 4.3], "RPBE": [1.0, 3.0, 4.4], "range": [1.1, 0.9, 0.7], "range_without_RPBE": [1.0, 0.8, 0.6]}}}, "in_rev-vdW-DF2": {"apart": {"Hf(NH2)Cl4*": "Hf to 4 Hf and 1 N; Cl to 1 Hf (×3); N to 1 Hf", "Hf(NH2)Cl3*": "Hf to 4 Hf and 1 N; Cl to 1 Hf (×3); N to 1 Hf", "Cl*": "Cl to 1 Hf"}, "along_the_path": {"before": {"eV_against_the_top_on_the_structures_mesh": -0.69, "parting_Hf1–Cl5_Å": 2.52, "bonded": "Hf to 4 Hf and 1 N; Cl to 1 Hf (×3); N to 1 Hf"}, "top": {"eV_against_the_top_on_the_structures_mesh": 0.0, "parting_Hf1–Cl5_Å": 3.31, "bonded": "Hf to 4 Hf and 1 N; Cl to 1 Hf (×2); Cl to 2 Hf; N to 1 Hf"}, "after": {"eV_against_the_top_on_the_structures_mesh": -1.01, "parting_Hf1–Cl5_Å": 5.41, "bonded": "Hf to 4 Hf and 1 N; Cl to 1 Hf (×4); N to 1 Hf"}}, "at_the_top": {"bonds_to_the_slab_Å": {"Hf1–N(s)": [2.27], "Hf1–Hf(s)": [3.17, 3.26, 3.33, 3.42], "Cl2–Hf(s)": [2.56], "Cl3–Hf(s)": [2.58], "Cl5–Hf(s)": [2.67, 2.87], "N6–Hf(s)": [2.25]}, "own_bonds_Å": {"Hf1–Cl2": 2.57, "Hf1–Cl3": 2.5, "Hf1–Cl4": 2.38, "Hf1–N6": 2.19, "N6–H7": 1.02, "N6–H8": 1.03}, "bader_charge_e": -1.32, "bader_charges_e": {"Hf1": 2.02, "Cl2": -0.7, "Cl3": -0.68, "Cl4": -0.64, "Cl5": -0.72, "N6": -1.33, "H7": 0.36, "H8": 0.37}, "work_function_eV": {"clean": 2.87, "with_it": 4.41}, "d_band_centre_of_the_bonded_atoms_when_clean_eV": 1.44, "largest_move_of_a_slab_atom_Å": 0.17, "wavenumbers_cm-1": "68i 53 59 74 93 104 111 120 131 165 204 215 222 252 269 331 394 455 497 662 716 1481 3340 3415", "structure_Å": "Hf1 0.00 0.00 2.35; Cl2 -0.98 -2.37 2.54; Cl3 2.24 -1.09 2.55; Cl4 -0.70 0.34 4.60; Cl5 -2.36 2.31 2.28; N6 1.09 1.90 2.26; H7 1.99 1.90 2.75; H8 0.52 2.62 2.70; Hf(s) 1.16 1.95 0.01; Hf(s) 2.17 -1.14 -0.03; Hf(s) -1.93 0.95 0.02; Hf(s) -0.91 -2.16 -0.02; N(s) 0.14 -0.11 0.09; Hf(s) -2.89 3.90 -0.05"}}, "run_times": ["a search for a fragment's poses with the learned potential PET-MAD (88 atoms): 406 s on 16 vCPUs (AMD EPYC).", "a search for a step's saddles with the learned potential PET-MAD (88 atoms): 502 s on 16 vCPUs (AMD EPYC).", "rev-vdW-DF2 search for a saddle and its ends in our DFT code, with the learned potential PET-MAD choosing the steps (88 atoms): 850 s on 16 vCPUs (AMD EPYC).", "rev-vdW-DF2 relaxation of a slab in our DFT code (80 atoms): 41 s on 16 vCPUs (AMD EPYC).", "rev-vdW-DF2 single point on a slab in our DFT code, with a search for lower electronic states, 3 runs (80 to 88 atoms): 50 to 641 s each on 16 vCPUs (AMD EPYC, Intel Xeon).", "r²SCAN+rVV10 single point on a slab in our DFT code, with a search for lower electronic states, 2 runs (80 to 88 atoms): 185 to 387 s each on 16 vCPUs (AMD EPYC, Intel Xeon).", "optB88-vdW single point on a slab in our DFT code, with a search for lower electronic states, 2 runs (80 to 88 atoms): 68 to 120 s each on 16 vCPUs (AMD EPYC).", "RPBE single point on a slab in our DFT code, with a search for lower electronic states, 2 runs (80 to 88 atoms): 60 to 126 s each on 16 vCPUs (AMD EPYC, Intel Xeon).", "searches for saddles and their ends with a learned potential, and not DFT (88 atoms): 17 s on one shared H100.", "rev-vdW-DF2 force constants of an adsorbate by finite differences in our DFT code, 2 runs (88 atoms): 581 to 779 s each on 16 vCPUs (AMD EPYC)."]}